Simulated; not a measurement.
{"formula": "C6H4Cl2N2NiO", "space_group": "P2/c", "property": "refractive index and optical absorption", "method": {"name": "r²SCAN+rVV10 by independent particles, moved to HSE06's gap, without excitons, local fields, phonons or spin–orbit coupling", "program": "dft", "known_error": "We have no test on magnets, and in our tests on 54 other crystals with direct gaps over 1.2 eV, it missed the refractive index measured below the gap by 3% on average."}, "notes": ["In a magnet one shift for all transitions is crude, and those within an ion's own shell, which colour many such crystals, are missing. Local fields would lower the index and the absorption most for light polarised perpendicular to its layers. In our tests on four layered semiconductors, that index less the one within the layers was 0.2 to 0.6 too high, so a large birefringence may be half the real one, and a small one many times too small or of the wrong sign.", "The onsets share the error of HSE06's gap. In our tests on 44 magnetic insulators of 3d metals, HSE06 missed the measured gap, mostly an edge of absorption, by 0.7 eV on average, and was usually too wide.", "Coordinates of k are in the reciprocal axes of the conventional cell.", "The remaining notes are on the crystal's structure and ground state.", "Without a U, the gap in r²SCAN+rVV10 of a compound with moments on an open d shell can be several times too narrow.", "r²SCAN+rVV10 can choose the wrong magnetic order, or give one to a crystal that really has none."], "caution": "Some of these results are doubtful; see the notes after them.", "values": {"refractive_index_at_long_wavelengths": 1.94, "electronic_permittivity": 3.77, "refractive_index_at_589_nm": 2.03, "refractive_index_at_589_nm_by_polarisation": {"nearly perpendicular to the bc plane": 1.75, "at 8° from c": 2.1, "along b": 2.21}, "birefringence_at_long_wavelengths": 0.4, "birefringence_at_589_nm": 0.465, "abbe_number": null, "onset_of_direct_absorption_at_1_per_μm_eV": 2.85, "onset_above_band_gap_eV": 0.4, "onset_of_direct_absorption_at_10_per_μm_eV": 3.58, "direct_absorption_at_589_nm_per_μm": 0, "efficiency_of_an_ideal_solar_cell_0.5_μm_thick_by_direct_absorption_percent": 5.3}, "structure": {"cell": {"a": 3.496, "b": 8.856, "c": 11.833, "beta": 95.26}, "sites": [["Ni", "2a", 0, 0, 0], ["C", "4g", 0.0283, 0.249, 0.1908], ["C", "4g", 0.0378, 0.4847, 0.6917], ["C", "4g", 0.0674, 0.3854, 0.131], ["O", "2e", 0, 0.02, 0.25], ["N", "4g", 0.0391, 0.1066, 0.157], ["H", "4g", 0.072, 0.3763, 0.6514], ["H", "4g", 0.1258, 0.3835, 0.043], ["Cl", "4g", 0.4848, 0.1646, 0.9375]], "relaxed_in": "r²SCAN+rVV10", "starting_structure": "a measured one from the Crystallography Open Database"}, "ground_state": {"method": "r²SCAN+rVV10", "program": "dft", "energy_above_hull_meV_per_atom": 385, "magnetic_order": "antiferromagnetic"}, "notes_on_the_results": {"notes": ["Every transition is moved up by 1.09 eV, which makes the least direct gap 2.83 eV, as in HSE06. The band gap in HSE06 is 2.46 eV, and without phonons nothing is absorbed between the two.", "The transition across r²SCAN+rVV10's least direct gap, at the zone-boundary point k = (0.5, 0, 0), is weak: its Kane energy 2|p|²/m is 0.08 eV, as a mean over polarisations. The first transition at that point whose mean Kane energy is 1 eV or more lies 2.39 eV higher.", "Some polarisation reaches 1 per μm at 2.83 eV, and at 3.42 eV all of them do, a spread of 0.59 eV. The first polarisation lies along b and the last along a, 90° apart.", "Up to 10 eV, the mean ε₂, smoothed, has 6 peaks, of which the lowest in energy and the most prominent are 2.2 at 3.9 eV, 4.8 at 5.1 eV, 5.0 at 6.6 eV and 2.6 at 9.6 eV.", "The mean index rises by 0.0906 from 656 to 486 nm, for an Abbe number of 11.4, which doesn't count, since with phonons the crystal would absorb some of that light across its indirect gap.", "Sunlight (AM1.5G) offers 6.7 mA/cm² above the band gap of 2.46 eV, of which a film 500 nm thick on a mirror, with no reflection at its front, absorbs 2.7 by direct transitions. With only the radiative loss of a perfect absorber with that gap, a film's efficiency would be 5.3%. With so indirect a gap a real film also absorbs with a phonon's help, as silicon does, and could be far more efficient."]}, "run_times": {"this_property": ["HSE06 single point with band energies (32 atoms, 24 k-points, bands at 5 k-points, spin-polarised): 67 s on 16 vCPUs (AMD EPYC).", "r²SCAN+rVV10 single point with independent-particle optics, 2 runs (32 atoms, 120 k-points, spin-polarised): 86 s (1 k-point for the optics, 54 empty bands) and 22 min (94 empty bands) on 16 vCPUs (AMD EPYC).", "Together these used 6.4 vCPU-hours."]}}